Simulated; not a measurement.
{"formula": "La2CoPd", "space_group": "Amm2", "property": "Bader charges", "method": {"name": "r²SCAN, with Bader's analysis of the density", "program": "our DFT code", "known_error": "In our tests on over 100 crystals, our DFT code's and VASP's mean charges of an element differed by 0.01 e in the median, and by about 0.3 e at most, in perchlorates, where our DFT code's match a calculation with all the electrons."}, "notes": ["A Bader charge is not an oxidation state: in a salt it's usually smaller, and in an alloy it also counts how the atoms share the space.", "Our own script averages the atoms' charges, and gives any maximum of the density on a bond between two like atoms of a non-metal or metalloid to those atoms.", "Electrons between the atoms, as in an electride, count as an atom's unless the density has a maximum there.", "The remaining notes are on the crystal's structure and ground state.", "r²SCAN puts the magnetic metals Cr, Fe and Co too low in energy beside many of their compounds, so one that has been made can seem unstable, most of all where that element is among its competing phases.", "r²SCAN can give a metal moments that are too large, or that the real one lacks, and can choose the wrong order."], "structure": {"cell": {"a": 4.642, "b": 3.914, "c": 10.718}, "sites": [["La", "2a", 0, 0, 0], ["La", "2b", 0.5, 0, 0.2796], ["Pd", "2a", 0, 0, 0.7138], ["Co", "2b", 0.5, 0, 0.5505]], "relaxed_in": "r²SCAN", "starting_structure": "a guess, made by putting other elements into a structure that a learned potential had relaxed, and scaling its cell"}, "values": {"mean_charges_e": {"La": 1.19, "Co": -1.05, "Pd": -1.33}, "mean_basin_volumes_Å3": {"La": 24.0, "Pd": 26.2, "Co": 23.2}}, "ground_state": {"method": "r²SCAN", "program": "our DFT code", "energy_above_hull_meV_per_atom": 112, "magnetic_order": "antiferromagnetic"}, "run_times": {"this_property": ["Our DFT code, r²SCAN single point with Bader charges (8 atoms, 640 k-points, spin-polarised): 85 s on 16 vCPUs (Intel Xeon)."]}}